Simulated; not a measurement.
{"formula": "Ag", "space_group": "Fm-3m", "property": "dilute substitutional solute", "of": {"solute": "S"}, "method": {"name": "r²SCAN supercell, relaxed in a fixed cell and corrected for its strain", "program": "dft", "known_error": "In pure non-magnetic metals, plain r²SCAN missed 22 measured heats of solution by 0.13 eV on average and up to 0.5, 32 changes of volume by 0.6 Å³ and up to 3.8, with transition metals' the worst, and 18 bindings with a vacancy by 0.07 eV and up to 0.2, and all three heats at saturation were 0.3 to 0.7 eV too high."}, "notes": ["One atom of S took the place of one of Ag in a supercell of 48 atoms that repeats every 10.1 Å, and the atoms were relaxed in the fixed cell.", "No site between the atoms was calculated. Each relaxation kept its starting symmetry, so a lower form with less would have been missed. Zero-point motion and the entropy of vibrations are left out."], "structure": {"cell": {"a": 4.105}, "sites": [["Ag", "4a", 0, 0, 0]], "relaxed_in": "r²SCAN", "starting_structure": "a measured one from the Crystallography Open Database"}, "values": {"replaces": "Ag", "heat_of_solution_from_its_element_eV": 0.28, "heat_of_solution_at_saturation_eV": 0.66, "change_of_volume_Å3_per_solute_atom": 1.5, "strongest_binding_with_a_neighbouring_vacancy_eV": 0.26}, "ground_state": {"method": "r²SCAN", "program": "dft", "energy_above_hull_meV_per_atom": 0, "magnetic_order": "none"}, "notes_on_the_results": {"notes": ["Its heat of solution is 0.28 eV, counted from orthorhombic S₈ (space group Fddd). At saturation the heat is 0.66 eV, with a chemical potential, counted from the element at 0 K, of −0.37 eV for S, in equilibrium with solid Ag₂S from the Materials Project. The higher that is, the less dissolves.", "Relaxing moves the nearest atoms: 12 Ag by 0.01 Å outwards on average. By the cell's stress and the host's bulk modulus, each atom of S would swell the crystal by 1.5 Å³, or 9% of a mean atom's volume. No moment was put on the solute.", "Its binding energy with a vacancy of Ag at 2.90 Å is 0.26 eV, so they attract. There the S moves 0.36 Å towards the empty site. That is counted from the solute and the vacancy in cells of their own, with every cell corrected for its strain."]}, "run_times": {"this_property": ["Choice of a supercell: 3 s on 16 vCPUs (AMD EPYC).", "r²SCAN single point, 3 runs (1 atom, 8,640 k-points): 38 to 40 s each on 4 vCPUs (AMD EPYC), summing to 2.0 min.", "r²SCAN single point, 6 runs: from 69 s (48 atoms, 3×3×3 k-mesh, spin-polarised) to 4.5 min (47 atoms, 180 k-points) on 16 vCPUs (AMD EPYC), summing to 14 min.", "r²SCAN relaxation in a fixed cell, 6 runs (3×3×3 k-mesh): from 33 s (48 atoms, 3 steps) to 99 s (47 atoms, 6 steps) on 16 vCPUs (AMD EPYC), summing to 5.8 min.", "Together these used 5.3 vCPU-hours.", "Its runs, timed or not, include those on the perfect crystal, but not any shared ones behind its elements' energies and its competing phases."]}}